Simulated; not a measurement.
{"formula": "La2ScPt4Zn3", "space_group": "P-4m2", "property": "electric field gradients and quadrupole couplings", "method": {"name": "r²SCAN", "program": "dft", "known_error": "These runs use's own PAW data, which differ from the ground state's."}, "notes": ["The gradients are for atoms at rest. Vzz is the tensor's principal value of largest size. A coupling is the size of eQVzz/h, for the isotope's tabulated quadrupole moment Q (Stone, IAEA, INDC(NDS)-0833, 2021). A site's number counts its element's sites in the structure's order.", "Spin–orbit coupling is left out, which can move the gradients at and beside Pt. In our tests it moved some heavy elements' by next to nothing, and Bi's in Bi₂Se₃ by over half."], "caution": "Some of these results are doubtful; see the notes after them.", "structure": {"cell": {"a": 4.189, "c": 11.337}, "sites": [["La", "2g", 0, 0.5, 0.2686], ["Sc", "1a", 0, 0, 0], ["Pt", "1c", 0.5, 0.5, 0.5], ["Pt", "1d", 0, 0, 0.5], ["Pt", "2g", 0, 0.5, 0.851], ["Zn", "1b", 0.5, 0.5, 0], ["Zn", "2g", 0, 0.5, 0.6258]], "relaxed_in": "r²SCAN", "starting_structure": "a calculated one from the Alexandria database"}, "values": {"sites": {"La": {"Vzz_1e21_V_per_m2": 2.5, "asymmetry": 0.08, "isotope": "139La", "quadrupole_coupling_size_MHz": 12.5, "highest_NQR_line_MHz": 2.67}, "Sc": {"Vzz_1e21_V_per_m2": 0.93, "asymmetry": 0.0, "isotope": "45Sc", "quadrupole_coupling_size_MHz": 4.94, "highest_NQR_line_MHz": 1.06}, "Pt1": {"Vzz_1e21_V_per_m2": 19.4, "asymmetry": 0.0, "Vzz_axis": "along c"}, "Pt2": {"Vzz_1e21_V_per_m2": 15.8, "asymmetry": 0.0, "Vzz_axis": "along c"}, "Pt3": {"Vzz_1e21_V_per_m2": -30.5, "asymmetry": 0.88, "Vzz_axis": "along c (towards a neighbouring Zn)"}, "Zn1": {"Vzz_1e21_V_per_m2": -0.42, "asymmetry": 0.0, "isotope": "67Zn", "quadrupole_coupling_size_MHz": 1.25, "highest_NQR_line_MHz": 0.376}, "Zn2": {"Vzz_1e21_V_per_m2": -5.2, "asymmetry": 0.04, "isotope": "67Zn", "quadrupole_coupling_size_MHz": 15.3, "highest_NQR_line_MHz": 4.6}}}, "ground_state": {"method": "r²SCAN", "program": "dft", "energy_above_hull_meV_per_atom": 71, "magnetic_order": "none"}, "notes_on_the_results": {"notes": ["By Löwdin's projections in the DFT code, Pt1's d orbitals hold 9.19 electrons, and dxy + dx²−y² − (dxz + dyz)/2 − dz² is −0.03, with z along the axis of Vzz; Pt2's d orbitals hold 9.18 electrons, and dxy + dx²−y² − (dxz + dyz)/2 − dz² is −0.03, with z along the axis of Vzz; Pt3's d orbitals hold 9.13 electrons, and dxy + dx²−y² − (dxz + dyz)/2 − dz² is +0.02, with z along the axis of Vzz. These counts move charge from anions to cations, so they compare only between sites with like neighbours, and to about 0.03 electron. A positive imbalance makes Vzz more positive, but uneven p orbitals, which aren't counted, often outweigh it.", "The gradient at Pt1, Pt2 and Pt3 is what is left of large parts that cancel.", "At La, Sc, Zn1 and Zn2, a coarser mesh of k-points may change the gradient by up to a quarter, or by 0.04 × 10²¹ V/m² where it is small.", "We haven't compared a gradient at Pt1, Pt2 and Pt3 with measurement, so the known error doesn't cover it.", "Where the asymmetry is near 1, Vzz's sign and axis say little."]}, "run_times": {"this_property": ["r²SCAN single point with electric field gradients (10 atoms, 1,960 k-points): 1.7 min on 4 vCPUs (Intel Xeon).", "r²SCAN single point with electric field gradients on a coarser k-mesh as a check (10 atoms, 968 k-points): 55 s on 4 vCPUs (Intel Xeon).", "r²SCAN single point (10 atoms, 432 k-points): 1.7 min on 4 vCPUs (Intel Xeon).", "Together these used 17 vCPU-minutes."]}}